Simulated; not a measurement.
{"formula": "BaMg2Al2N4", "space_group": "Cm", "property": "Bader charges", "method": {"name": "r²SCAN, with Bader's analysis of the density", "program": "our DFT code", "known_error": "In our tests on over 100 crystals, our DFT code's and VASP's mean charges of an element differed by 0.01 e in the median, and by about 0.3 e at most, in perchlorates, where our DFT code's match a calculation with all the electrons."}, "notes": ["Sites are numbered by element in the order of the structure's list, and are given only where an element's atoms differ by 0.05 e or more.", "A Bader charge is not an oxidation state: in a salt it's usually smaller, and in an alloy it also counts how the atoms share the space.", "Our own script averages the atoms' charges, and gives any maximum of the density on a bond between two like atoms of a non-metal or metalloid to those atoms.", "The remaining notes are on the crystal's structure and ground state.", "The gap in r²SCAN is typically 20 to 30% too narrow, by our tests."], "caution": "The crystal's structure or ground state is in some doubt; see the notes after the results.", "structure": {"cell": {"a": 11.581, "b": 3.387, "c": 8.254, "beta": 134.47}, "sites": [["Ba", "2a", 0, 0, 0], ["Mg", "2a", 0.1838, 0, 0.8214], ["Mg", "2a", 0.3785, 0, 0.5513], ["Al", "2a", 0.6459, 0, 0.4567], ["Al", "2a", 0.8155, 0, 0.1887], ["N", "2a", 0.2256, 0, 0.6176], ["N", "2a", 0.4151, 0, 0.2161], ["N", "2a", 0.6161, 0, 0.8714], ["N", "2a", 0.7601, 0, 0.357]], "relaxed_in": "r²SCAN", "starting_structure": "a calculated one, made by putting other elements into a structure from the Materials Project or the Crystallography Open Database and relaxing it with the learned potential PET-OMat"}, "values": {"mean_charges_e": {"Ba": 1.36, "Mg": 1.68, "Al": 2.45, "N": -2.4}, "charges_of_unlike_sites_e": {"N1": -2.4, "N2": -2.43, "N3": -2.37, "N4": -2.41}, "mean_basin_volumes_Å3": {"Ba": 21.5, "Mg": 5.2, "Al": 4.1, "N": 18.8}}, "ground_state": {"method": "r²SCAN", "program": "our DFT code", "energy_above_hull_meV_per_atom": 6, "magnetic_order": "none"}, "notes_on_the_results": {"notes": ["The remaining notes are on the crystal's structure and ground state.", "The crystal lies 6 meV per atom above another structure of this formula, one from our own calculations in space group P4/m."]}, "run_times": {"this_property": ["Our DFT code, r²SCAN single point with Bader charges (9 atoms, 375 k-points): 22 s on 4 vCPUs (AMD EPYC)."]}}